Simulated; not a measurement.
{"guest": "F", "face": "TiSi(210)", "about": "F in place of Si, from the face inwards. That bears on whether it gathers at the face of a growing film of TiSi, or is buried in it. The face was cut from the crystal with a = 6.52, b = 3.63, c = 4.99 Å, with Si and Ti outermost.", "method": "Plane-wave PAW DFT in VASP 6.6.1, with its usual datasets at 450 eV. rev-vdW-DF2 made the structures, from the proposals of the learned potential PET-MAD. RPBE, BEEF-vdW and r²SCAN+rVV10 are single points on those, with all lengths scaled to each one's own lattice. The face is an ideal one, in a small cell with no other defect, and energies are electronic unless they say otherwise. The slab is Ti40Si40, 10.6 Å thick with its lowest 24 atoms held, in a cell of 0.97 nm² by 24 Å. Its k-mesh is 2×2 shifted for structures and 3×4 shifted for energies, which are extrapolated from a Gaussian smearing of 0.2 eV, and have a dipole correction. The slab's runs have no spin, and each state was tested for a magnet from one start in rev-vdW-DF2. Against rev-vdW-DF2's, lengths are +1.0% in RPBE, +0.1% in BEEF-vdW, -0.2% in r²SCAN+rVV10. The guest is counted from HF less ½ H2, in the gas, and the atom that it replaces from solid Si, which needn't be in equilibrium with this compound.", "search": "One Si atom was replaced in each of 4 of its planes. At each site, PET-MAD relaxed 32 starts up to 1.5 Å off the site, and DFT the lowest one or two that stayed within 2.4 Å of it and left the other atoms on theirs. Any structure in which whole planes of the film had slid was set aside, even if lower, since these values are for the unfaulted film. The guest may be lower between the atoms, on top of the face, or where a neighbour has filled the site, none of which is sought here, and nor is any barrier.", "known_errors": ["Our check against measurements, mostly quoted ones, had only lone atoms in pure metals, with no halogen and only two on a lattice site. It added the interstitials' zero-point energies. For the deepest H's energy against the enthalpy of solution in the bulk, in 14 cases (H), rev-vdW-DF2 was off by a mean 0.11 eV (24% of their mean size), and by 21% in the changes between them, which met our mark. The first figure is 42% in RPBE, 52% in BEEF-vdW and 23% in r²SCAN+rVV10. For the face's state against the deepest, beside the enthalpy of segregation, in 15 cases (C, S, Si and H), rev-vdW-DF2 was off by a mean 0.29 eV (23% of their mean size), and by 56% in the changes between them, which missed our mark. The first figure is 25% in RPBE, 25% in BEEF-vdW and 30% in r²SCAN+rVV10. Those on a lattice site were off by 0.70 eV (50%) and 0.75 eV (79%), against measurements that we had marked beforehand as weak.", "In random samples, the differences between a case's states and tops moved by a mean 0.01 eV (1% of their mean size) and at most 0.10 eV, in 174 cases, with two more k-points each way in rev-vdW-DF2. Lone atoms' formation energies then moved by a mean 0.01 eV (1% of their mean size) and at most 0.14 eV, in 171 cases. The Bader charges' grid wasn't tested.", "Our DFT code, a second code with its own datasets, differed on the energies between states and tops by a mean 0.02 eV (1% of their mean size) and at most 0.14 eV, in 122 cases, and in r²SCAN+rVV10 by a mean 0.02 eV (1% of their mean size) and at most 0.15 eV, in 122 cases. It didn't repeat the formation energies.", "On lattice sites, a larger slab moved those differences in rev-vdW-DF2 by a mean 0.11 eV (13% of their mean size) and at most 0.53 eV, in 18 cases, and the formation energies by a mean 0.09 eV (5% of their mean size) and at most 0.59 eV, in 20 cases.", "Between the atoms, a larger slab moved those differences in rev-vdW-DF2 by a mean 0.08 eV (4% of their mean size) and at most 0.37 eV, in 9 cases, and the formation energies by a mean 0.05 eV (4% of their mean size) and at most 0.20 eV, in 9 cases.", "With three times the starts, on the same potential, 1 of 119 states and 1 of 15 tops were new or over 0.05 eV lower."], "sites": [{"site_under_the_outermost_atoms_Å": 0.0, "the_guest_lies": "beside or over the vacancy, rather than in it", "formation_energy_eV": {"rev-vdW-DF2": -0.2, "RPBE": 0.02, "BEEF-vdW": -0.24, "r²SCAN+rVV10": -0.23, "range": "0.26 eV, 151% of their mean size", "signs": "too near zero to tell"}, "energy_over_that_at_5.0_Å_eV": {"rev-vdW-DF2": -1.62, "RPBE": -1.75, "BEEF-vdW": -1.8, "r²SCAN+rVV10": -1.61, "range": "0.19 eV, 11% of their mean size", "signs": "agree"}, "in_rev-vdW-DF2": {"move_off_the_site_Å": 1.43, "height_over_the_clean_face's_outermost_atoms_Å": 0.65, "nearest_neighbours_Å": {"Ti": [1.99, 2.07]}, "bader_charge_e": -0.76, "largest_move_of_a_film_atom_Å": 0.18, "it_and_its_neighbours_Å": "F 0.00 0.00 0.65; Ti -1.74 0.10 -0.33; Ti 0.97 -1.16 -0.76"}}, {"site_under_the_outermost_atoms_Å": 0.7, "the_guest_lies": "beside or over the vacancy, rather than in it", "formation_energy_eV": {"rev-vdW-DF2": 0.42, "RPBE": 0.73, "BEEF-vdW": 0.44, "r²SCAN+rVV10": 0.45, "range": "0.31 eV, 61% of their mean size", "signs": "agree"}, "energy_over_that_at_5.0_Å_eV": {"rev-vdW-DF2": -0.99, "RPBE": -1.04, "BEEF-vdW": -1.12, "r²SCAN+rVV10": -0.93, "range": "0.19 eV, 19% of their mean size", "signs": "agree"}, "in_rev-vdW-DF2": {"move_off_the_site_Å": 1.39, "height_over_the_clean_face's_outermost_atoms_Å": 0.33, "nearest_neighbours_Å": {"Ti": [2.0, 2.05]}, "bader_charge_e": -0.77, "largest_move_of_a_film_atom_Å": 0.12, "it_and_its_neighbours_Å": "F 0.00 0.00 0.33; Ti 0.64 -1.73 -0.45; Ti 1.26 1.16 -0.80"}}, {"site_under_the_outermost_atoms_Å": 3.4, "the_guest_lies": "in the site", "formation_energy_eV": {"rev-vdW-DF2": 1.22, "RPBE": 1.64, "BEEF-vdW": 1.37, "r²SCAN+rVV10": 1.19, "range": "0.45 eV, 33% of their mean size", "signs": "agree"}, "energy_over_that_at_5.0_Å_eV": {"rev-vdW-DF2": -0.19, "RPBE": -0.13, "BEEF-vdW": -0.18, "r²SCAN+rVV10": -0.19, "range": "0.06 eV, 35% of their mean size", "signs": "agree"}, "in_rev-vdW-DF2": {"move_off_the_site_Å": 0.78, "height_over_the_clean_face's_outermost_atoms_Å": -3.11, "nearest_neighbours_Å": {"Ti": [1.98, 2.2, 2.31]}, "bader_charge_e": -0.85, "largest_move_of_a_film_atom_Å": 0.23, "it_and_its_neighbours_Å": "F 0.00 0.00 -3.11; Ti -0.56 1.84 -2.61; Ti 0.00 -0.79 -1.06; Ti 2.29 0.31 -3.14"}}, {"site_under_the_outermost_atoms_Å": 5.0, "the_guest_lies": "beside or over the vacancy, rather than in it", "formation_energy_eV": {"rev-vdW-DF2": 1.41, "RPBE": 1.78, "BEEF-vdW": 1.56, "r²SCAN+rVV10": 1.38, "range": "0.40 eV, 26% of their mean size", "signs": "agree"}, "in_rev-vdW-DF2": {"move_off_the_site_Å": 0.81, "height_over_the_clean_face's_outermost_atoms_Å": -4.93, "nearest_neighbours_Å": {"Ti": [1.97, 2.23, 2.23]}, "bader_charge_e": -0.84, "largest_move_of_a_film_atom_Å": 0.13, "it_and_its_neighbours_Å": "F 0.00 0.00 -4.93; Ti -1.36 1.23 -5.66; Ti -0.50 0.08 -2.76; Ti 1.83 1.27 -5.13"}}], "run_times": ["rev-vdW-DF2 single points on a crystal at several volumes in VASP, 2 runs (2 to 8 atoms): 395 to 549 s each on 16 vCPUs (AMD EPYC, Intel Xeon).", "RPBE single points on a crystal at several volumes in VASP, 2 runs (2 to 8 atoms): 23 to 211 s each on 16 vCPUs (AMD EPYC, Intel Xeon).", "BEEF-vdW single points on a crystal at several volumes in VASP, 2 runs (2 to 8 atoms): 395 to 566 s each on 16 vCPUs (AMD EPYC, Intel Xeon).", "r²SCAN+rVV10 single points on a crystal at several volumes in VASP, 2 runs (2 to 8 atoms): 367 to 863 s each on 16 vCPUs (AMD EPYC).", "a search with the learned potential PET-MAD, 5 runs (80 atoms): 53 to 99 s each on 16 vCPUs (AMD EPYC).", "rev-vdW-DF2 relaxation of a slab in VASP, with the learned potential PET-MAD choosing the steps, 9 runs (80 atoms): 582 to 1,462 s each on 16 vCPUs (AMD EPYC, Intel Xeon).", "rev-vdW-DF2 single point on a slab in VASP, with Bader's charges by critic2, 5 runs (80 atoms): 1,323 to 4,116 s each on 16 vCPUs (AMD EPYC, Intel Xeon).", "RPBE, BEEF-vdW and r²SCAN+rVV10 single points on a slab in VASP, 5 runs (80 atoms): 6,066 to 7,723 s each on 16 vCPUs (AMD EPYC, Intel Xeon).", "rev-vdW-DF2 test for spin in VASP, 5 runs (80 atoms): 1,394 to 6,034 s each on 16 vCPUs (AMD EPYC, Intel Xeon).", "rev-vdW-DF2 relaxation of a molecule, and its single points in four functionals, in VASP, 2 runs (2 atoms): 132 to 278 s each on 16 vCPUs (AMD EPYC, Intel Xeon)."]}